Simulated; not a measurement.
{"formula": "Fe2NiRh9", "space_group": "P4/mmm", "property": "magnetic moments under pressure", "method": {"name": "r²SCAN, from cells of slightly less and more volume with the shape and atoms relaxed, at 0 K", "program": "dft", "known_error": "In our tests of r²SCAN on three strongly magnetic metals, the net moment's fall with pressure was within 12% of the measured one in two of them, but three times too small in YFe₂, and in 29 crystals whose d ln m/d ln V was 1 or more, another meta-GGA found no magnetic order in half, and typically differed by a factor of two in the rest."}, "notes": ["The remaining notes are on the crystal's structure and ground state.", "r²SCAN puts the magnetic metals Cr, Fe and Co too low in energy beside many of their compounds, so one that has been made can seem unstable, most of all where that element is among its competing phases.", "r²SCAN can give a metal moments that are too large, or that the real one lacks, and can choose the wrong order."], "caution": "The crystal's structure or ground state is in some doubt; see the notes after the results.", "values": {"log_moment_slope_with_log_volume": 0.94, "hydrostatic_bulk_modulus_GPa": 246}, "structure": {"cell": {"a": 3.767, "c": 11.298}, "sites": [["Fe", "2g", 0, 0, 0.3333], ["Ni", "1a", 0, 0, 0], ["Rh", "1c", 0.5, 0.5, 0], ["Rh", "2e", 0, 0.5, 0.5], ["Rh", "2h", 0.5, 0.5, 0.3329], ["Rh", "4i", 0, 0.5, 0.1646]], "relaxed_in": "r²SCAN", "starting_structure": "a calculated one from the Alexandria database"}, "ground_state": {"method": "r²SCAN", "program": "dft", "energy_above_hull_meV_per_atom": 30, "magnetic_order": "antiferromagnetic", "kind_of_order_is_decided_in_this_method": false}, "notes_on_the_results": {"notes": ["With 2% less and more volume (steps of 0.02 in ln V), and the shape and atoms relaxed, in the same magnetic order, the pressure changes by +5.16 and −4.67 GPa, which is a bulk modulus of 246 GPa. Each 1% of volume changes a by 0.33% and c by 0.33%.", "The integral of the spin density's size, which is 0.97 μB per atom, changes by −1.88% when squeezed and by +1.88% when stretched, so d ln m/d ln V is 0.94.", "The remaining notes are on the crystal's structure and ground state.", "The magnetic order is undecided, since the lowest states are too close to rank with confidence."]}, "run_times": {"this_property": ["r²SCAN relaxation in a fixed cell, 5 runs (24 atoms, 507 k-points, spin-polarised): from 32 s (1 step) to 3.1 min (3 steps) on 16 vCPUs, summing to 8.8 min."]}}